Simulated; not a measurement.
{"material": "amorphous Ta₅₇Hf₃₆Si₇ oxide", "nominal_atomic_percent": {"Hf": 10.96, "O": 69.56, "Si": 2.13, "Ta": 17.35}, "how_its_cells_were_made": "The learned potential PET-MAD-S 1.6 cooled 6 melts of about 101 atoms (starting temperature 4400 to 4500 K) at 97 to 99 K/ps, with its pressure corrected to DFT's, to 45% of their starting temperature, and then to 300 K in a few ps. VASP, in r²SCAN+rVV10 without spin, then relaxed each glass's atoms and volume at 0 K. Springs kept the hot anions from pairing. So fast a quench leaves more disorder than a real glass has, and the composition may really crystallise or unmix.", "cell": "Number 3 of 6. One cell's values scatter about the glass's.", "atoms_in_the_cell": {"Hf": 11, "O": 68, "Si": 3, "Ta": 16}, "structure": {"method": "A learned potential's quench, last relaxed in r²SCAN+rVV10 by our DFT code.", "cubic_cell_side_angstrom": 11.192, "positions_angstrom": {"Hf": [[5.38, 9.93, 1.77], [10.92, 8.13, 7.52], [7.08, 2.11, 1.95], [9.94, 6.35, 1.41], [7.3, 10.42, 4.45], [0.92, 8.0, 10.84], [6.63, 0.17, 10.15], [10.84, 1.6, 0.89], [10.77, 6.02, 4.7], [2.84, 11.13, 11.13], [6.32, 7.75, 5.04]], "O": [[9.49, 0.18, 1.19], [1.92, 8.37, 7.44], [0.8, 1.46, 5.86], [2.93, 7.39, 10.18], [2.77, 6.91, 1.68], [1.83, 4.27, 9.7], [6.62, 0.33, 2.78], [8.71, 10.64, 10.05], [10.19, 7.34, 3.16], [4.98, 8.1, 1.15], [8.18, 8.3, 4.68], [2.53, 10.81, 6.58], [4.36, 5.59, 3.36], [8.46, 9.4, 2.62], [6.64, 9.32, 6.23], [3.56, 10.72, 1.91], [1.51, 6.19, 4.11], [2.47, 3.32, 2.44], [6.47, 9.86, 8.8], [7.01, 9.87, 0.49], [8.23, 5.98, 0.44], [1.28, 0.56, 1.29], [2.92, 1.98, 10.94], [4.18, 9.12, 7.81], [9.14, 6.87, 7.61], [3.0, 3.31, 4.92], [6.72, 1.36, 8.48], [3.67, 4.85, 0.51], [2.62, 8.88, 3.52], [2.25, 0.77, 3.75], [9.23, 10.75, 4.69], [0.1, 10.38, 7.2], [10.56, 4.27, 8.24], [2.92, 5.8, 7.65], [7.7, 3.83, 3.21], [0.42, 3.42, 0.61], [7.03, 1.73, 0.1], [10.7, 8.04, 5.49], [4.06, 7.42, 5.32], [0.67, 10.23, 4.66], [0.45, 6.79, 9.1], [6.62, 5.81, 4.99], [9.14, 2.54, 1.8], [10.06, 4.95, 2.9], [6.85, 0.71, 5.74], [9.09, 5.1, 5.6], [0.37, 6.04, 6.64], [7.88, 5.08, 9.17], [10.03, 8.24, 0.42], [1.81, 9.42, 0.69], [9.1, 9.34, 7.76], [7.59, 7.62, 9.62], [8.71, 2.5, 5.03], [0.13, 3.83, 4.68], [11.13, 1.93, 3.05], [9.37, 0.99, 7.68], [4.85, 10.96, 10.99], [5.84, 7.15, 7.3], [0.47, 6.28, 0.55], [11.01, 0.9, 10.09], [5.54, 3.29, 4.77], [5.74, 6.09, 10.54], [5.27, 2.94, 2.15], [11.12, 9.22, 9.41], [2.43, 10.49, 9.27], [5.79, 9.1, 3.62], [7.56, 3.62, 6.99], [11.1, 9.69, 2.48]], "Si": [[2.7, 9.8, 7.85], [1.02, 11.05, 6.03], [7.35, 6.16, 10.29]], "Ta": [[1.47, 2.41, 4.32], [8.99, 5.03, 7.62], [7.76, 1.65, 7.02], [3.92, 7.35, 7.18], [10.05, 9.18, 4.03], [9.73, 3.18, 3.55], [4.14, 3.75, 3.39], [2.26, 3.59, 0.3], [1.13, 5.3, 8.29], [1.7, 10.4, 2.76], [7.19, 4.08, 5.01], [2.97, 7.04, 3.5], [8.88, 9.72, 0.84], [7.38, 8.58, 7.97], [4.12, 6.7, 0.21], [10.21, 10.9, 8.92]]}}, "density": {"method": "The volume that VASP's r²SCAN+rVV10 gave after the learned potential's quench.", "known_error": "It was 4% from the measured density (root mean square) in 45 oxide glasses and dense films.", "g_per_cm3": 7.14}, "thermal_conductivity": {"method": "Calculated by the harmonic theory of Allen and Feldman, in r²SCAN+rVV10 without spin, by our plane-wave PAW DFT code. That relaxed the cell's atoms again at its volume, to 0.003 eV/Å, and found its force constants by perturbation theory, at 500 eV and Γ. They were interpolated to 4×4×4 wavevectors, with the long-ranged forces of the Born charges. A mode's diffusivity sums its couplings to the others by the heat flux, and we gave that sum's delta function a Gaussian's standard deviation of 1.1 meV, which is four spacings of the lower half of the modes. The modes have Bose–Einstein statistics, and the structure is frozen at every temperature. Anharmonicity, the long free paths of sound waves, any electrons' heat and a film's interfaces are left out.", "known_error": "It usually reads low, and it failed its check on films. For about 55 bulk oxide glasses at room temperature, it gave a median 0.8 of the measured value, and 0.65 to 1.1 for eight in ten. About a quarter of those were measured as diffusivities, which we multiplied by our own heat capacities. For 19 oxide and nitride films the median was 0.8 too, but that range was 0.5 to 1.6, and it predicted the changes between one laboratory's films no better than assuming none. In–Zn and In–Ga–Zn oxides read 0.45 to 0.75, and no oxide of Hf or Zr could be checked. Other temperatures are nearly unchecked, and the cold values can be much lower still, as Si₃N₄'s was at 100 K.", "at_300_k_w_per_m_k": 0.629, "along_x_y_and_z_at_300_k_w_per_m_k": [0.627, 0.617, 0.642], "by_temperature_w_per_m_k": {"100 K": 0.345, "150 K": 0.451, "200 K": 0.528, "250 K": 0.585, "300 K": 0.629, "400 K": 0.686, "500 K": 0.72, "600 K": 0.742}}, "dielectric_response": {"method": "Perturbation theory in r²SCAN+rVV10 by our DFT code, on a shifted 2×2×2 mesh, with the ions' part from the harmonic modes at Γ. One soft mode can dominate that part in a cell.", "known_error": "These weren't themselves checked against measurements. In 356 oxide cells both constants were a median 2% above those of a method in VASP, whose static constant erred by about 25% against measured oxides. That one was 1.6 to 1.8 times too high for five of nine films with much La or Zr, and only 0.4 to 0.6 of the four highest measured constants, those of Nb₂O₅, SrTa₂O₆, LaLuO₃ and a bismuth borate.", "electronic_dielectric_constant": 3.79, "static_dielectric_constant": 14.1, "mean_born_charges_e": {"Hf": 5.06, "O": -2.3, "Si": 3.73, "Ta": 5.61}}, "run_times": ["r²SCAN+rVV10 relaxation, perturbation theory with a field and Allen–Feldman sums in our DFT code (98 atoms): 729 s on 16 vCPUs (AMD EPYC)."]}